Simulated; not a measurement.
{"formula": "C8H24N4O20P4", "space_group": "P-1", "property": "relaxed structure and formation energy", "method": {"name": "r²SCAN+rVV10", "program": "dft", "known_error": "On molecular and organic crystals with hydrogen in our tests, none with a Hubbard U, it put 14 formation energies 0.1 eV per atom below their measured enthalpies, and made volumes 5% too small, on average. Its competing phases and elements may have used any of our builds. Put on one zero, their energies agreed within 0.13 meV per atom in nine of ten, but about one magnetic run in fifty ended in another state."}, "notes": ["The hull is built from a list of measured and predicted phases of these elements, in the same method. Most of those were relaxed by a learned potential and then loosely by DFT, which in a few left the potential's cell as it was.", "The formation energy leaves out zero-point energy, which matters with so much hydrogen, and in our tests those of compounds rich in N–H bonds lay 0.06 to 0.19 eV per atom below their measured enthalpies.", "The cohesive energy is relative to free atoms, and not to free molecules.", "An organic compound can lie far above the hull and still keep, since its bonds change only over high barriers.", "The groups are judged by their atoms' distances, and leave out bonds to metals.", "A label such as C1 counts that element's sites, in the structure's order.", "The formation energy is relative to graphite, H₂ molecules, black P (measured enthalpies usually start from red P or else from white P, which lies higher), O₂ molecules and N₂ molecules.", "Our list of phases has no other structure of this formula, so none was compared.", "In a crystal of molecules, the gap in r²SCAN+rVV10 was typically 35 to 45% narrower than by G₀W₀ in our tests."], "structure": {"cell": {"a": 7.887, "b": 8.287, "c": 9.65, "alpha": 111.17, "beta": 106.23, "gamma": 98.68}, "sites": [["C", "2i", 0.1517, 0.3213, 0.0024], ["C", "2i", 0.2134, 0.2185, 0.8707], ["C", "2i", 0.305, 0.9974, 0.2304], ["C", "2i", 0.323, 0.1838, 0.3482], ["H", "2i", 0.0209, 0.3446, 0.9513], ["H", "2i", 0.1315, 0.0042, 0.6781], ["H", "2i", 0.1291, 0.2411, 0.0669], ["H", "2i", 0.1905, 0.213, 0.3192], ["H", "2i", 0.24, 0.8545, 0.0073], ["H", "2i", 0.2609, 0.554, 0.213], ["H", "2i", 0.2999, 0.0878, 0.5178], ["H", "2i", 0.2972, 0.5787, 0.0557], ["H", "2i", 0.3743, 0.3169, 0.5894], ["H", "2i", 0.4195, 0.4744, 0.1495], ["H", "2i", 0.4242, 0.2849, 0.3429], ["H", "2i", 0.5137, 0.1912, 0.5501], ["P", "2i", 0.1378, 0.7065, 0.4818], ["P", "2i", 0.213, 0.565, 0.7296], ["O", "2i", 0.0763, 0.3625, 0.6294], ["O", "2i", 0.0879, 0.0663, 0.7683], ["O", "2i", 0.1227, 0.6707, 0.6323], ["O", "2i", 0.1916, 0.9067, 0.5411], ["O", "2i", 0.1962, 0.6451, 0.8888], ["O", "2i", 0.2455, 0.5988, 0.4031], ["O", "2i", 0.2543, 0.9817, 0.0829], ["O", "2i", 0.3333, 0.8769, 0.2694], ["O", "2i", 0.3602, 0.2741, 0.8624], ["O", "2i", 0.3941, 0.5501, 0.7166], ["N", "2i", 0.2908, 0.4942, 0.1115], ["N", "2i", 0.3799, 0.1947, 0.5113]], "relaxed_in": "r²SCAN+rVV10", "before_relaxation": {"source": "a measured one from the Crystallography Open Database", "space_group": "P-1", "cell": {"a": 7.988, "b": 8.449, "c": 9.739, "alpha": 111.64, "beta": 105.27, "gamma": 99.4}, "sites": [["C", "2i", 0.1592, 0.3211, 0.0048], ["C", "2i", 0.2183, 0.2198, 0.8715], ["C", "2i", 0.3089, 0.994, 0.2282], ["C", "2i", 0.3206, 0.177, 0.3441], ["H", "2i", 0.043, 0.342, 0.965], ["H", "2i", 0.13, 0.015, 0.692], ["H", "2i", 0.143, 0.249, 0.057], ["H", "2i", 0.208, 0.193, 0.316], ["H", "2i", 0.24, 0.864, 0.014], ["H", "2i", 0.27, 0.547, 0.194], ["H", "2i", 0.307, 0.101, 0.507], ["H", "2i", 0.308, 0.568, 0.07], ["H", "2i", 0.362, 0.291, 0.572], ["H", "2i", 0.403, 0.474, 0.143], ["H", "2i", 0.415, 0.264, 0.341], ["H", "2i", 0.49, 0.195, 0.537], ["P", "2i", 0.139, 0.7052, 0.4827], ["P", "2i", 0.2121, 0.5633, 0.7247], ["O", "2i", 0.0719, 0.3663, 0.6227], ["O", "2i", 0.0937, 0.0694, 0.7709], ["O", "2i", 0.1306, 0.6717, 0.6333], ["O", "2i", 0.1902, 0.9017, 0.5398], ["O", "2i", 0.1959, 0.6407, 0.8831], ["O", "2i", 0.2438, 0.6015, 0.4012], ["O", "2i", 0.2588, 0.9769, 0.0822], ["O", "2i", 0.3388, 0.8789, 0.2667], ["O", "2i", 0.3603, 0.2754, 0.8605], ["O", "2i", 0.389, 0.5444, 0.7109], ["N", "2i", 0.2961, 0.4942, 0.111], ["N", "2i", 0.3767, 0.1908, 0.5066]]}}, "values": {"formation_energy_eV_per_atom": -1.084, "energy_above_hull_meV_per_atom": 91, "cohesive_energy_eV_per_atom": 4.55, "band_gap_eV": 5.62, "gap_is_direct": false, "least_direct_gap_eV": 5.64, "density_g_per_cm3": 1.9, "volume_Å3_per_atom": 9.03, "magnetic_order": "none", "covalent_groups_of_non_metals_per_formula_unit": {"C2H6NO2": 4, "P4O12": 1}, "dimensions_of_bonding": 0, "is_polar": false, "nearest_neighbours_Å": {"H–O": 1.01, "H–N": 1.03, "C–H": 1.09, "C–O": 1.22, "P–O": 1.48}, "neighbours": {"C1 and C4": "2 H at 1.09 Å (107 to 108° apart), 1 N at 1.47 to 1.48 Å and 1 C at 1.50 to 1.51 Å (N–C–C 110°)", "C2 and C3": "2 O at 1.22 to 1.32 Å (125 to 126° apart) and 1 C at 1.50 to 1.51 Å", "H1, H3, H4 and H11": "1 C at 1.09 Å", "H2 and H5": "1 O at 1.01 to 1.02 Å, facing 1 O at 1.52 to 1.61 Å (O–H···O 174 to 178°)", "H6, H8, H9 and H10": "1 N at 1.03 to 1.04 Å, facing 1 O at 1.76 to 1.89 Å (N–H···O 151 to 170°)", "H7": "1 N at 1.04 Å, facing 1 O at 1.73 Å (N–H···O 173°)", "H12": "1 N at 1.03 Å, facing 1 O at 2.13 Å (N–H···O 133°)", "P1 and P2": "4 O at 1.48 to 1.62 Å", "O1 and O3": "2 P at 1.60 to 1.62 Å (130 to 136° apart)", "O2 and O7": "1 H at 1.01 to 1.02 Å and 1 C at 1.31 to 1.32 Å", "O4, O5, O6 and O10": "1 P at 1.48 to 1.49 Å", "O8 and O9": "1 C at 1.22 Å", "N1 and N2": "3 H at 1.03 to 1.04 Å and 1 C at 1.47 to 1.48 Å"}, "lowest_mixture_of_other_formulas": [{"formula": "NH4H2PO4", "space_group": "Fdd2", "share_of_atoms": 0.8, "formation_energy_eV_per_atom": -1.296, "structure_is_from": "the Materials Project"}, {"formula": "CO2", "space_group": "Pa-3", "share_of_atoms": 0.1, "formation_energy_eV_per_atom": -1.384, "structure_is_from": "the Materials Project"}, {"formula": "C", "share_of_atoms": 0.1}], "energy_above_that_mixture_meV_per_atom": 91}, "measured": ["Measured at an unlisted temperature: a = 7.988 Å, b = 8.449 Å, c = 9.739 Å, α = 111.64°, β = 105.27° and γ = 99.40° (Averbuch-Pouchot et al., Acta Crystallographica, Section C: Crystal Structure Communications, 1988; COD 2000060). The relaxed volume is 3.9% smaller. In the measured cell, the relaxed fractional coordinates put every atom but H within 0.09 Å of its measured place, and every H within 0.24 Å. A measured place of H is often rough, above all where it was found with X-rays, which hardly see H and put it too near the atom that it is bonded to."], "notes_on_the_results": {"notes": ["DFT reaches this structure both by itself and after a learned potential has taken the relaxation's first steps. No distortion of lower symmetry was looked for, except any that an order of spins or orbitals brings, so the crystal may be unstable against one.", "Through its 4 O, each P shares corners with 2 P (P–O–P 130 to 136°). That count leaves out C and N.", "The strongest bonds, judged by their lengths, form separate P₄O₁₂ and C₂H₆O₂N groups, and the shortest contact between those is H–O at 1.52 Å. Between atoms other than H it is O–O at 2.54 Å.", "No moments survive from a start with parallel spins.", "The band gap is indirect, from the zone-boundary point k = (0, 0.5, −0.5) to Γ. The least direct gap lies at Γ. Here k is in the reciprocal axes of the conventional cell."]}, "run_times": {"relaxation_and_ground_state": ["The learned potential PET-MAD, first guess at the structure, which DFT may not use (60 atoms): 34 s on 4 vCPUs (AMD EPYC).", "r²SCAN+rVV10 single point, 2 runs (60 atoms, 3×3×3 k-mesh, spin-polarised): 20 to 34 s each on 16 vCPUs (Intel Xeon).", "r²SCAN+rVV10 relaxation, 3 runs (60 atoms): from 20 s (12 k-points, 10 steps) to 38 s (3×3×3 k-mesh, 13 steps) on 16 vCPUs, summing to 89 s.", "r²SCAN+rVV10 single point with band energies, 2 runs (60 atoms, 3×3×3 k-mesh): 18 s (bands at 29 k-points) and 35 s (bands at 92 k-points) on 16 vCPUs (AMD EPYC).", "Together these used 55 vCPU-minutes."]}}